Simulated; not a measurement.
{"formula": "KCoUSe3", "space_group": "Cmcm", "property": "magnetic ground state among collinear orders", "method": {"name": "r²SCAN+rVV10", "program": "dft", "known_error": "On compounds of Ce, Yb and the actinides in our tests, it told rightly whether a magnet has a net moment or is an antiferromagnet in 29 of 41, and gave moments to 30 of 43 that have no magnetic order. Its competing phases and elements may have used any of our builds. Put on one zero, their energies agreed within 0.13 meV per atom in nine of ten, but about one magnetic run in fifty ended in another state."}, "notes": ["The moments are spins alone, and a site's is that within a sphere whose radius is about 0.4 of its atom's shortest bond.", "A label such as Se1 counts that element's sites, in the structure's order.", "The values with spin–orbit coupling rest on a further run, with no atom moved and the spins started along c. All the others leave it out. A small change in an actinide's spin doesn't show that the coupling matters little.", "A partly filled 5f shell has several states in r²SCAN, and a calculation can end in one that is up to 0.1 eV per atom above the lowest, with another gap and another ranking of the magnetic orders.", "The moments on uranium are the spins alone, without the orbital moment, which opposes the spin and is usually as large or larger. The real moments on uranium, and their order, may be quite different, or they may vanish.", "r²SCAN puts the filled 5f levels of uranium too high and the empty ones too low, so the real gap may be much wider than r²SCAN's."], "caution": "Some of these results are doubtful; see the notes after them.", "values": {"magnetic_order": "antiferromagnetic", "kind_of_order_is_decided_in_this_method": true, "net_moment_μB_per_formula_unit": 0.0, "site_moments_μB": {"Co": [1.89, -1.89], "U": [2.03, -2.03], "Se1": [0.04, -0.04]}, "with_spin_orbit": {"sizes_of_spin_moments_μB": {"Co": 1.88, "U": 1.88}}, "without_it_on_the_same_k_points": {"sizes_of_spin_moments_μB": {"Co": 1.89, "U": 2.03}}, "list_of_orders": [{"order": "the ground state's order (spins opposed in half of the Co–U pairs at 3.40 Å, all of the Co–Co pairs at 4.04 Å, none of the U–U pairs at 5.34 Å and all of the Co–Co pairs at 5.48 Å)", "energy_meV_per_magnetic_atom": -15.9}, {"order": "spins opposed in half of the Co–U pairs at 3.40 Å, none of the Co–Co pairs at 4.04 Å, all of the U–U pairs at 5.34 Å and none of the Co–Co pairs at 5.48 Å", "energy_meV_per_magnetic_atom": -13.8}, {"order": "spins opposed in half of the Co–U pairs at 3.40 Å, all of the Co–Co pairs at 4.04 Å, all of the U–U pairs at 5.34 Å and none of the Co–Co pairs at 5.48 Å", "energy_meV_per_magnetic_atom": -10.4}, {"order": "parallel spins", "energy_meV_per_magnetic_atom": 0}, {"order": "Co opposed to U (spins opposed in all of the Co–U pairs at 3.40 Å, none of the Co–Co pairs at 4.04 Å, none of the U–U pairs at 5.34 Å and none of the Co–Co pairs at 5.48 Å)", "energy_meV_per_magnetic_atom": 22}]}, "structure": {"cell": {"a": 4.042, "b": 14.438, "c": 10.686}, "sites": [["K", "4c", 0, 0.2605, 0.25], ["Co", "4c", 0, 0.5411, 0.25], ["U", "4a", 0, 0, 0], ["Se", "4c", 0, 0.9373, 0.25], ["Se", "8f", 0, 0.3674, 0.563]], "relaxed_in": "r²SCAN+rVV10", "starting_structure": "a calculated one from the Alexandria database"}, "ground_state": {"method": "r²SCAN+rVV10", "program": "dft", "energy_above_hull_meV_per_atom": 0}, "notes_on_the_results": {"notes": ["By their coarse meshes of k-points, the list's energies can be several meV off.", "Spins are opposed in half of the Co–U pairs at 3.40 Å and in all of the Co–Co pairs at 4.04 Å. The pairs that Se bridges at over 140° are U–Se–U at 5.34 Å (143°), all parallel.", "This is the lowest state found from 17 collinear starts. The list's distances and energies, per Co or U atom, are from rougher runs with fewer k-points, on the structure relaxed from parallel spins. With the two compared states relaxed and with the full k-points, this state lies 16.9 meV per Co or U atom below parallel spins. The list leaves out further states, from −7.7 up. In the list, the states at −13.8 and +22 are metals.", "In its magnetic order, a distortion shifts atoms by up to 0.02 Å, which is averaged out in the structure that is given.", "The ground state's band edges weren't searched for again with spin–orbit coupling, so its gap with that may be too wide."]}}